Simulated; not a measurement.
{"formula": "LiTlZn2O4", "space_group": "I-42m", "property": "band gap", "method": {"name": "HSE06, without phonons or spin–orbit coupling, but for the values that name the coupling", "program": "dft", "known_error": "In our tests on 31 oxides and halides of Zn, Cd, Ga, In, Ge, Sn or Sb, HSE06's gap was nearly always narrower than the measured one, by 0.55 eV on average."}, "notes": ["The change that spin–orbit coupling makes to the gap is from HSE06 made self-consistent with it."], "structure": {"cell": {"a": 4.603, "c": 9.551}, "sites": [["Li", "2a", 0, 0, 0], ["Tl", "2b", 0, 0, 0.5], ["Zn", "4d", 0, 0.5, 0.25], ["O", "8i", 0.2322, 0.2322, 0.1332]], "relaxed_in": "r²SCAN", "starting_structure": "a calculated one from the Alexandria database"}, "values": {"band_gap_eV": 1.84, "gap_type": "direct", "valence_top_at": "Γ", "conduction_bottom_at": "Γ", "least_direct_gap_eV": 1.84, "band_gap_with_spin_orbit_eV": 1.85, "least_direct_gap_with_spin_orbit_eV": 1.85}, "ground_state": {"method": "r²SCAN", "program": "dft", "energy_above_hull_meV_per_atom": 27, "band_gap_eV": 0.75, "band_gap_with_spin_orbit_eV": 0.74, "magnetic_order": "none"}, "run_times": {"this_property": ["HSE06 single point, 2 runs (8 atoms): 4 s (32 k-points) and 10 s (147 k-points) on 16 vCPUs (Intel Xeon).", "HSE06+SOC single point (8 atoms, 32 k-points): 14 s on 16 vCPUs (AMD EPYC).", "Together these used 7.5 vCPU-minutes."]}}